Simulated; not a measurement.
{"formula": "W3Ni3C", "space_group": "Fd-3m", "property": "a calculation that gave no result", "of": {"calculation": "the vibrations' shifts with pressure"}, "method": {"name": "the vibrations' shifts with pressure, for the crystal as relaxed in r²SCAN", "program": "dft"}, "structure": {"origin_choice": 2, "cell": {"a": 11.009}, "sites": [["W", "48f", 0.4156, 0.125, 0.125], ["Ni", "16c", 0, 0, 0], ["Ni", "32e", 0.2094, 0.2094, 0.2094], ["C", "16d", 0.5, 0.5, 0.5]], "relaxed_in": "r²SCAN", "starting_structure": "a calculated one from the Open Quantum Materials Database"}, "ground_state": {"method": "r²SCAN", "program": "dft", "energy_above_hull_meV_per_atom": 75, "magnetic_order": "none"}, "notes_on_the_results": {"notes": ["It was stopped before it finished."]}, "run_times": {"this_calculation": ["r²SCAN relaxation in a fixed cell, 3 runs (28 atoms, 7×7×7 k-mesh): from 23 s to 30 s (both of those: 3 steps) on 16 vCPUs, summing to 79 s.", "r²SCAN DFPT Γ-point phonons with their ground state, unfinished (28 atoms, 7×7×7 k-mesh): 5.0 h on 16 vCPUs (Intel Xeon).", "Together these used 80 vCPU-hours."]}}